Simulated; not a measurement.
{"formula": "FrNiFeF6", "space_group": "Imma", "property": "a calculation that gave no result", "of": {"calculation": "magnetocrystalline anisotropy", "settings": {"functional": "r2SCAN", "self-consistent": false}}, "method": {"name": "magnetocrystalline anisotropy, for the crystal as relaxed in r²SCAN+U (U = 2.4 eV on Ni and 2.5 eV on Fe)", "program": "dft"}, "notes": ["The remaining notes are on the crystal's structure and ground state.", "Nearly all the compounds of Fr from which the hull is built are copies of like elements' compounds, so a missing competing phase is likelier than usual.", "A non-collinear magnetic order, of which none was calculated, may be lower.", "In our tests on five chlorides and bromides, the gap in r²SCAN with a U was up to 1.5 eV too narrow. We have tested no fluoride, whose gap may be several eV too narrow.", "r²SCAN+U can choose the wrong magnetic order, or give one to a crystal that really has none."], "structure": {"cell": {"a": 7.321, "b": 7.411, "c": 10.414}, "sites": [["Fr", "4e", 0, 0.25, 0.618], ["Ni", "4c", 0.25, 0.25, 0.25], ["Fe", "4a", 0, 0, 0], ["F", "4e", 0, 0.25, 0.3208], ["F", "4e", 0, 0.25, 0.9343], ["F", "16j", 0.1878, 0.0552, 0.1224]], "relaxed_in": "r²SCAN+U (U = 2.4 eV on Ni and 2.5 eV on Fe)", "starting_structure": "a guess, made by putting other elements into another crystal's structure, with its cell estimated from like compounds, by learned potentials and a fit to DFT's volumes"}, "ground_state": {"method": "r²SCAN+U", "program": "dft", "energy_above_hull_meV_per_atom": 0, "magnetic_order": "ferrimagnetic"}, "notes_on_the_results": {"notes": ["The anisotropy is not settled, since the spins' response to spin–orbit coupling comes out unstable. An unstable response may be the method's fault, or the calculated collinear order may be no minimum."]}, "run_times": {"this_calculation": ["r²SCAN single point with force-theorem magnetic anisotropy, stopped by an error, 3 runs (18 atoms, 45 k-points, spin-polarised): 42 to 89 s each on 16 vCPUs (Intel Xeon), summing to 3.1 min."]}}